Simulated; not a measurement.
{"formula": "LaNi6Ga6", "space_group": "Immm", "property": "Bader charges", "method": {"name": "r²SCAN, with Bader's analysis of the density", "program": "our DFT code", "known_error": "In our tests on over 100 crystals, our DFT code's and VASP's mean charges of an element differed by 0.01 e in the median, and by about 0.3 e at most, in perchlorates, where our DFT code's match a calculation with all the electrons."}, "notes": ["Sites are numbered by element in the order of the structure's list, and are given only where an element's atoms differ by 0.05 e or more.", "A Bader charge is not an oxidation state: in a salt it's usually smaller, and in an alloy it also counts how the atoms share the space.", "Our own script averages the atoms' charges, and gives any maximum of the density on a bond between two like atoms of a non-metal or metalloid to those atoms.", "Electrons between the atoms, as in an electride, count as an atom's unless the density has a maximum there."], "structure": {"cell": {"a": 4.991, "b": 8.338, "c": 8.682}, "sites": [["La", "2a", 0, 0, 0], ["Ni", "4h", 0, 0.2595, 0.5], ["Ni", "8k", 0.25, 0.25, 0.25], ["Ga", "4g", 0, 0.3468, 0], ["Ga", "4i", 0, 0, 0.3496], ["Ga", "4j", 0.5, 0, 0.1983]], "relaxed_in": "r²SCAN", "starting_structure": "a calculated one from the Alexandria database"}, "values": {"mean_charges_e": {"La": 1.38, "Ni": -0.34, "Ga": 0.11}, "charges_of_unlike_sites_e": {"Ga1": 0.07, "Ga2": 0.19, "Ga3": 0.07}, "mean_basin_volumes_Å3": {"La": 19.0, "Ni": 12.8, "Ga": 14.1}}, "ground_state": {"method": "r²SCAN", "program": "our DFT code", "energy_above_hull_meV_per_atom": 64, "magnetic_order": "none"}, "run_times": {"this_property": ["Our DFT code, r²SCAN single point with Bader charges (13 atoms, 500 k-points): 17 s on 16 vCPUs (AMD EPYC)."]}}